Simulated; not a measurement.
{"formula": "AgAuZn3", "space_group": "Cmcm", "property": "Mössbauer parameters", "of": {"nucleus": "197Au"}, "method": {"name": "r²SCAN", "program": "dft", "known_error": "Those of linear gold(I) were 11 to 38% too small, and those of square-planar gold(III) up to 1.9 mm/s off, most of all where the measured one is near zero."}, "notes": ["Spin–orbit coupling is left out, which can move the gradients at and beside Au. In our tests it moved some heavy elements' by next to nothing, and Bi's in Bi₂Se₃ by over half.", "The line was fitted to shifts from −1.47 to +2.45 mm/s, so one outside that range may be further off."], "values": {"sites": {"Au": {"isomer_shift_mm_per_s": null, "quadrupole_splitting_mm_per_s": -1.88, "Vzz_1e21_V_per_m2": -16.8, "asymmetry": 0.57, "Vzz_axis": "along b"}}}, "structure": {"cell": {"a": 5.155, "b": 12.988, "c": 4.863}, "sites": [["Ag", "4c", 0, 0.4409, 0.25], ["Au", "4c", 0, 0.8208, 0.25], ["Zn", "4a", 0, 0, 0], ["Zn", "8g", 0.2459, 0.6512, 0.25]], "relaxed_in": "r²SCAN", "starting_structure": "a calculated one from the Alexandria database"}, "ground_state": {"method": "r²SCAN", "program": "dft", "energy_above_hull_meV_per_atom": 65, "magnetic_order": "none"}, "notes_on_the_results": {"notes": ["The parameters are for atoms at rest. Velocities are for the γ ray of 77.3 keV. The splitting has the sign of eQVzz, for the ground level's tabulated quadrupole moment Q of +547 mb (Stone, IAEA, INDC(NDS)-0833, 2021).", "At Au the isomer shift comes out as +3.43 mm/s.", "By Löwdin's projections in the DFT code, Au's d orbitals hold 9.78 electrons, and dxy + dx²−y² − (dxz + dyz)/2 − dz² is +0.04, with z along the axis of Vzz. These counts move charge from anions to cations, so they compare only between sites with like neighbours, and to about 0.03 electron. A positive imbalance makes Vzz more positive, but uneven p orbitals, which aren't counted, often outweigh it.", "The isomer shift is against a source in Pt, from the density at the nucleus by a straight line that is fitted to the measured shifts of 12 sites. It misses those by nearly a fifth of their range, so the shift isn't given as a value."]}, "run_times": {"this_property": ["r²SCAN single point with electric field gradients (10 atoms, 2,496 k-points): 1.7 min on 4 vCPUs (Intel Xeon).", "r²SCAN single point with electric field gradients on a coarser k-mesh as a check (10 atoms, 1,200 k-points): 39 s on 4 vCPUs (Intel Xeon).", "r²SCAN single point (10 atoms, 576 k-points): 73 s on 4 vCPUs (Intel Xeon).", "Together these used 14 vCPU-minutes."]}}